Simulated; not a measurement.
{"material": "monolayer SnO on Cu(110)", "family": "contacts to monolayer semiconductors", "design": {"channel": "SnO", "contact": "Cu", "face": "(110)"}, "system": "monolayer SnO on Cu(110)", "channel": "SnO", "contact": "Cu", "contact_structure": "fcc", "contact_face": "(110)", "method": "One unstrained sheet on a slab of the contact, relaxed in r²SCAN+rVV10 by our DFT code, with 0.1 eV of Gaussian smearing, from a structure that the learned potential PET-MAD had chosen and relaxed. The Fermi level and the electrostatic potential are from r²SCAN+rVV10 single points in our DFT code. The work of separation is from r²SCAN+rVV10 single points on the whole and its two parts, in our DFT code. The free sheet's HSE06 band edges, from our DFT code, with corrections for spin–orbit coupling and the k-mesh from r²SCAN+rVV10 in VASP 6.6.1 (our patched build), are placed by the electrostatic potential at the sheet's innermost atoms. The values are the cells' weighted mean. The sheet can shift the work function even of this contact's underside, so that is taken from a single point on each bare slab, with the contact's atoms left in place, in r²SCAN+rVV10 in our DFT code. The change in the vacuum level is counted from that bare underside too, so it includes any change that the sheet makes by moving the contact's top atoms.", "check_against_measurements": {"summary": "Against published spectra of 18 monolayers on clean conductors (such as those of Bruix et al.), hole barriers were 0.20 eV off (root mean square, and 0.64 at worst), and the change from one channel to another 0.13 eV off, while three monolayer transistors' electron barriers (Xing et al. and Liu et al.) were 0.16 to 0.63 eV under the calculated ones. The change from one contact to another is much less sure: in those spectra it was 0.23 eV off, no better than predicting no change (0.20), and in devices, mostly of thicker flakes that were calculated as one sheet, it was 0.34 eV off against 0.42, a gain that rests on one laboratory's series, with only 5 of 14 large calculated changes measured at half their size or more. One more measured contact gave no result, as its relaxation didn't settle. A later comparison, with one spectrum each of MoSSe, WSSe, PtTe₂, phosphorene, arsenene and PbI₂ (such as that of Sakano et al.), was worse: their hole barriers were 0.38 eV off (0.73 for phosphorene), and a change of channel 0.41 eV, against 0.73 for predicting none. Beyond those, only the dichalcogenides of Mo and W, PtSe₂, InSe and GaSe were compared. The other properties, the metallic compounds and most of the other contacts weren't.", "properties": {"electron barrier": {"bar": "missed, with an error of 0.23 eV in a change of contact in spectra, against 0.20 for predicting no change, though it met the bar in devices and, over all the spectra, for a change of channel", "least_change_taken_as_resolved": "0.45 eV"}, "hole barrier": {"bar": "missed, with an error of 0.23 eV in a change of contact in spectra, against 0.20 for predicting no change, though it met the bar in devices and, over all the spectra, for a change of channel", "least_change_taken_as_resolved": "0.45 eV"}}, "failed": {"a barrier's change between two contacts, against spectra": "an error in a change of 0.23 eV, against a bar of 0.40 and 0.20 for predicting no change, though it beat that against devices"}}, "limits": "This is an ideal, clean and static contact to an undoped sheet, unlike a metal that is evaporated straight onto one. The free sheet's edges are moved rigidly, which leaves out the contact's screening of the gap and the mixing of their states. Barriers read from transistors can be far lower. Only pure Fe, Co and Ni have spin, and no charge density wave is looked for, though a contact's free top layer can relax into one. A thin slab's work function and the change in its vacuum level swing with its thickness, and the sheet can settle differently on each slab. Here the two slabs' changes are 0.08 eV apart (1.8% of the work function).", "caution": "Some of these results are doubtful; see the notes after them.", "definitions": "The electron barrier is the sheet's conduction edge less the Fermi level, and the hole barrier the Fermi level less its valence edge. The spacing is between the two facing planes of atoms. The work of separation parts the two without letting either relax.", "free_sheet": {"structure": "litharge type", "lattice_A": [3.755, 3.755], "ionisation_energy_eV": 6.131, "electron_affinity_eV": 2.143}, "values": {"electron_barrier_eV": 1.624, "hole_barrier_eV": 2.364, "work_function_of_slab_underside_eV": 4.5, "vacuum_level_change_on_adding_sheet_eV": -0.655, "rigid_work_of_separation_J_per_m2": 1.208, "spacing_between_outer_planes_A": 2.181}, "cells": [{"contact_thickness": "7 planes", "contact_strains": [0.0177, -0.0003], "area_A2": 155.09, "weight": 0.5, "values": {"electron_barrier_eV": 1.636, "hole_barrier_eV": 2.352, "work_function_of_slab_underside_eV": 4.474, "vacuum_level_change_on_adding_sheet_eV": -0.615, "rigid_work_of_separation_J_per_m2": 1.165, "spacing_between_outer_planes_A": 2.18}, "largest_force_eV_per_A": 0.012, "structure_from_learned_potential": {"cell_A": [[3.755, 7.51, 0.0], [-15.019, 11.265, 0.0], [0.0, 0.0, 26.025]], "symbols": ["Sn", "Sn", "O", "O", "Sn", "Sn", "O", "O", "Sn", "Sn", "O", "O", "Sn", "Sn", "O", "O", "Sn", "Sn", "O", "O", "Sn", "Sn", "O", "O", "Sn", "Sn", "O", "O", "Sn", "Sn", "O", "O", "Sn", "Sn", "O", "O", "Sn", "Sn", "O", "O", "Sn", "Sn", "O", "O", "Cu", "Cu", "Cu", "Cu", "Cu", "Cu", "Cu", "Cu", "Cu", "Cu", "Cu", "Cu", "Cu", "Cu", "Cu", "Cu", "Cu", "Cu", "Cu", "Cu", "Cu", "Cu", "Cu", "Cu", "Cu", "Cu", "Cu", "Cu", "Cu", "Cu", "Cu", "Cu", "Cu", "Cu", "Cu", "Cu", "Cu", "Cu", "Cu", "Cu", "Cu", "Cu", "Cu", "Cu", "Cu", "Cu", "Cu", "Cu", "Cu", "Cu", "Cu", "Cu", "Cu", "Cu", "Cu", "Cu", "Cu", "Cu", "Cu", "Cu", "Cu", "Cu", "Cu", "Cu", "Cu", "Cu", "Cu", "Cu", "Cu", "Cu", "Cu", "Cu", "Cu", "Cu", "Cu", "Cu", "Cu", "Cu", "Cu", "Cu", "Cu", "Cu", "Cu", "Cu", "Cu", "Cu", "Cu", "Cu", "Cu", "Cu", "Cu", "Cu", "Cu", "Cu", "Cu", "Cu", "Cu", "Cu", "Cu", "Cu", "Cu", "Cu", "Cu", "Cu", "Cu", "Cu", "Cu", "Cu", "Cu", "Cu", "Cu", "Cu", "Cu", "Cu", "Cu", "Cu", "Cu", "Cu", "Cu"], "positions_A": [[-23.012, 25.745, 19.025], [-21.133, 27.666, 16.607], [-23.042, 27.596, 17.834], [-21.089, 25.81, 17.853], [-23.046, 29.474, 18.981], [-21.148, 31.356, 16.583], [-23.088, 31.312, 17.739], [-21.144, 29.518, 17.879], [-19.134, 22.036, 18.888], [-17.295, 23.947, 16.594], [-19.164, 23.945, 17.716], [-17.316, 22.004, 17.63], [-19.168, 25.829, 18.933], [-17.316, 27.741, 16.646], [-19.199, 27.713, 17.747], [-17.321, 25.832, 17.682], [-19.238, 29.553, 18.984], [-17.348, 31.478, 16.682], [-19.223, 31.415, 17.814], [-17.302, 29.589, 17.777], [-15.533, 18.209, 18.898], [-13.702, 20.108, 16.514], [-15.5, 20.108, 17.769], [-13.686, 18.21, 17.628], [-15.479, 22.016, 18.899], [-13.633, 23.875, 16.369], [-15.494, 23.909, 17.748], [-13.67, 22.004, 17.673], [-15.42, 25.778, 18.892], [-13.556, 27.625, 16.506], [-15.425, 27.676, 17.678], [-13.6, 25.75, 17.698], [-11.84, 14.409, 18.929], [-9.891, 16.256, 16.673], [-11.835, 16.274, 17.696], [-9.91, 14.426, 17.867], [-11.867, 18.181, 18.88], [-9.95, 20.009, 16.639], [-11.841, 20.068, 17.687], [-9.951, 18.154, 17.756], [-11.85, 21.976, 18.88], [-9.959, 23.789, 16.586], [-11.784, 23.842, 17.716], [-9.952, 21.92, 17.687], [-8.657, 7.084, 14.384], [-10.81, 9.921, 14.395], [-13.011, 12.81, 14.307], [0.029, 0.03, 14.376], [-2.207, 2.88, 14.401], [-4.431, 5.712, 14.416], [-6.655, 8.613, 14.304], [-8.861, 11.504, 14.388], [-11.003, 14.329, 14.391], [-0.21, 4.447, 14.403], [-2.436, 7.278, 14.404], [-4.674, 10.127, 14.376], [-6.85, 13.031, 14.354], [-9.065, 15.901, 14.359], [1.775, 5.981, 14.324], [-0.443, 8.837, 14.42], [-2.664, 11.687, 14.33], [-4.752, 12.351, 13.18], [-6.978, 15.236, 13.165], [-12.895, 10.589, 13.164], [-11.154, 16.58, 13.181], [1.666, 8.174, 13.199], [-4.303, 3.516, 13.159], [-6.537, 6.41, 13.183], [-8.732, 9.285, 13.173], [-10.934, 12.135, 13.171], [-0.118, 2.245, 13.17], [-2.32, 5.078, 13.226], [-4.525, 7.913, 13.172], [-6.767, 10.836, 13.163], [-8.929, 13.7, 13.161], [1.903, 3.748, 13.18], [-0.343, 6.647, 13.16], [-2.549, 9.495, 13.204], [-4.638, 10.16, 11.921], [-6.847, 13.032, 11.921], [-9.056, 15.903, 11.921], [-11.044, 14.357, 11.921], [1.767, 5.964, 11.921], [-0.442, 8.835, 11.921], [-2.65, 11.706, 11.921], [-8.614, 7.068, 11.921], [-10.823, 9.939, 11.921], [3.755, 7.51, 11.921], [-2.209, 2.871, 11.921], [-4.418, 5.743, 11.921], [-6.626, 8.614, 11.921], [-8.835, 11.486, 11.921], [-13.032, 12.811, 11.921], [-0.221, 4.418, 11.921], [-2.43, 7.289, 11.921], [-4.528, 7.952, 10.651], [-6.737, 10.823, 10.651], [-8.945, 13.694, 10.651], [-10.933, 12.148, 10.651], [1.877, 3.755, 10.651], [-0.331, 6.626, 10.651], [-2.54, 9.498, 10.651], [-4.749, 12.369, 10.651], [-6.958, 15.24, 10.651], [-11.154, 16.566, 10.651], [1.657, 8.172, 10.651], [-4.307, 3.534, 10.651], [-6.516, 6.405, 10.651], [-8.725, 9.277, 10.651], [-12.921, 10.602, 10.651], [-0.11, 2.209, 10.651], [-2.319, 5.08, 10.651], [-4.418, 5.743, 9.431], [-6.626, 8.614, 9.431], [-8.835, 11.486, 9.431], [-10.823, 9.939, 9.431], [-13.032, 12.811, 9.431], [-0.221, 4.418, 9.431], [-2.43, 7.289, 9.431], [-4.638, 10.16, 9.431], [-6.847, 13.032, 9.431], [-11.044, 14.357, 9.431], [1.767, 5.964, 9.431], [-0.442, 8.835, 9.431], [-2.65, 11.706, 9.431], [-8.614, 7.068, 9.431], [-9.056, 15.903, 9.431], [0.0, 0.0, 9.431], [-2.209, 2.871, 9.431], [-4.307, 3.534, 8.113], [-6.516, 6.405, 8.113], [-8.725, 9.277, 8.113], [-6.958, 15.24, 8.113], [-12.921, 10.602, 8.113], [-0.11, 2.209, 8.113], [-2.319, 5.08, 8.113], [-4.528, 7.952, 8.113], [-6.737, 10.823, 8.113], [-10.933, 12.148, 8.113], [1.877, 3.755, 8.113], [-0.331, 6.626, 8.113], [-2.54, 9.498, 8.113], [-4.749, 12.369, 8.113], [-8.945, 13.694, 8.113], [-11.154, 16.566, 8.113], [1.657, 8.172, 8.113], [-0.442, 8.835, 7.0], [-2.65, 11.706, 7.0], [-8.614, 7.068, 7.0], [-6.847, 13.032, 7.0], [-9.056, 15.903, 7.0], [0.0, 0.0, 7.0], [-2.209, 2.871, 7.0], [-4.418, 5.743, 7.0], [-6.626, 8.614, 7.0], [-10.823, 9.939, 7.0], [-13.032, 12.811, 7.0], [-0.221, 4.418, 7.0], [-2.43, 7.289, 7.0], [-4.638, 10.16, 7.0], [-8.835, 11.486, 7.0], [-11.044, 14.357, 7.0], [1.767, 5.964, 7.0]]}, "structure_after_dft": {"cell_A": [[3.755, 7.51, 0.0], [-15.019, 11.265, 0.0], [0.0, 0.0, 26.025]], "symbols": ["Sn", "Sn", "O", "O", "Sn", "Sn", "O", "O", "Sn", "Sn", "O", "O", "Sn", "Sn", "O", "O", "Sn", "Sn", "O", "O", "Sn", "Sn", "O", "O", "Sn", "Sn", "O", "O", "Sn", "Sn", "O", "O", "Sn", "Sn", "O", "O", "Sn", "Sn", "O", "O", "Sn", "Sn", "O", "O", "Cu", "Cu", "Cu", "Cu", "Cu", "Cu", "Cu", "Cu", "Cu", "Cu", "Cu", "Cu", "Cu", "Cu", "Cu", "Cu", "Cu", "Cu", "Cu", "Cu", "Cu", "Cu", "Cu", "Cu", "Cu", "Cu", "Cu", "Cu", "Cu", "Cu", "Cu", "Cu", "Cu", "Cu", "Cu", "Cu", "Cu", "Cu", "Cu", "Cu", "Cu", "Cu", "Cu", "Cu", "Cu", "Cu", "Cu", "Cu", "Cu", "Cu", "Cu", "Cu", "Cu", "Cu", "Cu", "Cu", "Cu", "Cu", "Cu", "Cu", "Cu", "Cu", "Cu", "Cu", "Cu", "Cu", "Cu", "Cu", "Cu", "Cu", "Cu", "Cu", "Cu", "Cu", "Cu", "Cu", "Cu", "Cu", "Cu", "Cu", "Cu", "Cu", "Cu", "Cu", "Cu", "Cu", "Cu", "Cu", "Cu", "Cu", "Cu", "Cu", "Cu", "Cu", "Cu", "Cu", "Cu", "Cu", "Cu", "Cu", "Cu", "Cu", "Cu", "Cu", "Cu", "Cu", "Cu", "Cu", "Cu", "Cu", "Cu", "Cu", "Cu", "Cu", "Cu", "Cu", "Cu", "Cu", "Cu"], "positions_A": [[-23.016, 25.747, 18.992], [-21.12, 27.663, 16.582], [-23.05, 27.591, 17.807], [-21.085, 25.82, 17.837], [-23.043, 29.46, 18.954], [-21.161, 31.354, 16.556], [-23.089, 31.293, 17.724], [-21.14, 29.509, 17.864], [-19.136, 22.041, 18.871], [-17.296, 23.955, 16.571], [-19.171, 23.958, 17.711], [-17.324, 22.013, 17.633], [-19.166, 25.839, 18.908], [-17.298, 27.739, 16.623], [-19.19, 27.721, 17.725], [-17.312, 25.832, 17.675], [-19.234, 29.559, 18.953], [-17.339, 31.482, 16.656], [-19.217, 31.42, 17.798], [-17.292, 29.591, 17.755], [-15.539, 18.219, 18.867], [-13.687, 20.104, 16.498], [-15.497, 20.119, 17.748], [-13.675, 18.217, 17.628], [-15.466, 22.022, 18.87], [-13.616, 23.87, 16.307], [-15.493, 23.902, 17.725], [-13.656, 21.999, 17.665], [-15.401, 25.761, 18.862], [-13.56, 27.643, 16.486], [-15.428, 27.677, 17.689], [-13.593, 25.755, 17.671], [-11.839, 14.393, 18.907], [-9.909, 16.257, 16.648], [-11.831, 16.27, 17.705], [-9.918, 14.416, 17.845], [-11.864, 18.186, 18.869], [-9.956, 20.006, 16.617], [-11.824, 20.068, 17.692], [-9.96, 18.149, 17.75], [-11.846, 21.99, 18.858], [-9.948, 23.79, 16.568], [-11.76, 23.849, 17.712], [-9.944, 21.915, 17.671], [-8.643, 7.081, 14.405], [-10.816, 9.936, 14.394], [-13.002, 12.828, 14.294], [0.027, 0.03, 14.385], [-2.207, 2.91, 14.417], [-4.429, 5.712, 14.417], [-6.654, 8.593, 14.289], [-8.842, 11.489, 14.397], [-11.016, 14.34, 14.416], [-0.218, 4.449, 14.411], [-2.435, 7.252, 14.42], [-4.665, 10.126, 14.387], [-6.859, 13.047, 14.334], [-9.047, 15.888, 14.342], [1.786, 6.012, 14.323], [-0.446, 8.835, 14.421], [-2.67, 11.655, 14.329], [-4.752, 12.346, 13.187], [-6.97, 15.238, 13.165], [-12.894, 10.591, 13.181], [-11.151, 16.586, 13.186], [1.667, 8.189, 13.191], [-4.304, 3.512, 13.175], [-6.539, 6.396, 13.188], [-8.73, 9.285, 13.172], [-10.928, 12.138, 13.172], [-0.118, 2.254, 13.186], [-2.321, 5.08, 13.177], [-4.522, 7.904, 13.184], [-6.763, 10.833, 13.18], [-8.936, 13.699, 13.164], [1.902, 3.76, 13.189], [-0.339, 6.651, 13.175], [-2.552, 9.481, 13.191], [-4.638, 10.16, 11.921], [-6.847, 13.032, 11.921], [-9.056, 15.903, 11.921], [-11.044, 14.357, 11.921], [1.767, 5.964, 11.921], [-0.442, 8.835, 11.921], [-2.65, 11.706, 11.921], [-8.614, 7.068, 11.921], [-10.823, 9.939, 11.921], [3.755, 7.51, 11.921], [-2.209, 2.871, 11.921], [-4.418, 5.743, 11.921], [-6.626, 8.614, 11.921], [-8.835, 11.486, 11.921], [-13.032, 12.811, 11.921], [-0.221, 4.418, 11.921], [-2.43, 7.289, 11.921], [-4.528, 7.952, 10.66], [-6.737, 10.823, 10.66], [-8.945, 13.694, 10.66], [-10.933, 12.148, 10.66], [1.877, 3.755, 10.66], [-0.331, 6.626, 10.66], [-2.54, 9.498, 10.66], [-4.749, 12.369, 10.66], [-6.958, 15.24, 10.66], [-11.154, 16.566, 10.66], [1.657, 8.172, 10.66], [-4.307, 3.534, 10.66], [-6.516, 6.405, 10.66], [-8.725, 9.277, 10.66], [-12.921, 10.602, 10.66], [-0.11, 2.209, 10.66], [-2.319, 5.08, 10.66], [-4.418, 5.743, 9.442], [-6.626, 8.614, 9.442], [-8.835, 11.486, 9.442], [-10.823, 9.939, 9.442], [-13.032, 12.811, 9.442], [-0.221, 4.418, 9.442], [-2.43, 7.289, 9.442], [-4.638, 10.16, 9.442], [-6.847, 13.032, 9.442], [-11.044, 14.357, 9.442], [1.767, 5.964, 9.442], [-0.442, 8.835, 9.442], [-2.65, 11.706, 9.442], [-8.614, 7.068, 9.442], [-9.056, 15.903, 9.442], [0.0, 0.0, 9.442], [-2.209, 2.871, 9.442], [-4.307, 3.534, 8.121], [-6.516, 6.405, 8.121], [-8.725, 9.277, 8.121], [-6.958, 15.24, 8.121], [-12.921, 10.602, 8.121], [-0.11, 2.209, 8.121], [-2.319, 5.08, 8.121], [-4.528, 7.952, 8.121], [-6.737, 10.823, 8.121], [-10.933, 12.148, 8.121], [1.877, 3.755, 8.121], [-0.331, 6.626, 8.121], [-2.54, 9.498, 8.121], [-4.749, 12.369, 8.121], [-8.945, 13.694, 8.121], [-11.154, 16.566, 8.121], [1.657, 8.172, 8.121], [-0.442, 8.835, 7.013], [-2.65, 11.706, 7.013], [-8.614, 7.068, 7.013], [-6.847, 13.032, 7.013], [-9.056, 15.903, 7.013], [0.0, 0.0, 7.013], [-2.209, 2.871, 7.013], [-4.418, 5.743, 7.013], [-6.626, 8.614, 7.013], [-10.823, 9.939, 7.013], [-13.032, 12.811, 7.013], [-0.221, 4.418, 7.013], [-2.43, 7.289, 7.013], [-4.638, 10.16, 7.013], [-8.835, 11.486, 7.013], [-11.044, 14.357, 7.013], [1.767, 5.964, 7.013]]}}, {"contact_thickness": "8 planes", "contact_strains": [0.0177, -0.0003], "area_A2": 155.09, "weight": 0.5, "values": {"electron_barrier_eV": 1.612, "hole_barrier_eV": 2.376, "work_function_of_slab_underside_eV": 4.527, "vacuum_level_change_on_adding_sheet_eV": -0.696, "rigid_work_of_separation_J_per_m2": 1.25, "spacing_between_outer_planes_A": 2.182}, "largest_force_eV_per_A": 0.025, "structure_from_learned_potential": {"cell_A": [[3.755, 7.51, 0.0], [-15.019, 11.265, 0.0], [0.0, 0.0, 27.283]], "symbols": ["Sn", "Sn", "O", "O", "Sn", "Sn", "O", "O", "Sn", "Sn", "O", "O", "Sn", "Sn", "O", "O", "Sn", "Sn", "O", "O", "Sn", "Sn", "O", "O", "Sn", "Sn", "O", "O", "Sn", "Sn", "O", "O", "Sn", "Sn", "O", "O", "Sn", "Sn", "O", "O", "Sn", "Sn", "O", "O", "Cu", "Cu", "Cu", "Cu", "Cu", "Cu", "Cu", "Cu", "Cu", "Cu", "Cu", "Cu", "Cu", "Cu", "Cu", "Cu", "Cu", "Cu", "Cu", "Cu", "Cu", "Cu", "Cu", "Cu", "Cu", "Cu", "Cu", "Cu", "Cu", "Cu", "Cu", "Cu", "Cu", "Cu", "Cu", "Cu", "Cu", "Cu", "Cu", "Cu", "Cu", "Cu", "Cu", "Cu", "Cu", "Cu", "Cu", "Cu", "Cu", "Cu", "Cu", "Cu", "Cu", "Cu", "Cu", "Cu", "Cu", "Cu", "Cu", "Cu", "Cu", "Cu", "Cu", "Cu", "Cu", "Cu", "Cu", "Cu", "Cu", "Cu", "Cu", "Cu", "Cu", "Cu", "Cu", "Cu", "Cu", "Cu", "Cu", "Cu", "Cu", "Cu", "Cu", "Cu", "Cu", "Cu", "Cu", "Cu", "Cu", "Cu", "Cu", "Cu", "Cu", "Cu", "Cu", "Cu", "Cu", "Cu", "Cu", "Cu", "Cu", "Cu", "Cu", "Cu", "Cu", "Cu", "Cu", "Cu", "Cu", "Cu", "Cu", "Cu", "Cu", "Cu", "Cu", "Cu", "Cu", "Cu", "Cu", "Cu", "Cu", "Cu", "Cu", "Cu", "Cu", "Cu", "Cu", "Cu", "Cu", "Cu", "Cu", "Cu", "Cu", "Cu", "Cu", "Cu"], "positions_A": [[-23.011, 25.74, 20.283], [-21.131, 27.66, 17.865], [-23.041, 27.59, 19.09], [-21.087, 25.804, 19.113], [-23.045, 29.469, 20.238], [-21.147, 31.351, 17.842], [-23.088, 31.308, 18.997], [-21.142, 29.513, 19.137], [-19.132, 22.031, 20.146], [-17.294, 23.942, 17.852], [-19.162, 23.94, 18.974], [-17.315, 21.998, 18.886], [-19.166, 25.823, 20.192], [-17.314, 27.736, 17.904], [-19.197, 27.708, 19.007], [-17.319, 25.827, 18.938], [-19.237, 29.548, 20.242], [-17.347, 31.473, 17.941], [-19.222, 31.41, 19.073], [-17.301, 29.585, 19.035], [-15.532, 18.205, 20.153], [-13.7, 20.102, 17.769], [-15.498, 20.102, 19.024], [-13.684, 18.205, 18.884], [-15.477, 22.01, 20.155], [-13.631, 23.869, 17.624], [-15.492, 23.903, 19.004], [-13.669, 21.998, 18.93], [-15.418, 25.772, 20.148], [-13.555, 27.62, 17.763], [-15.424, 27.671, 18.936], [-13.599, 25.746, 18.954], [-11.839, 14.404, 20.186], [-9.889, 16.25, 17.931], [-11.834, 16.27, 18.953], [-9.909, 14.421, 19.125], [-11.866, 18.177, 20.137], [-9.948, 20.005, 17.896], [-11.839, 20.063, 18.943], [-9.95, 18.149, 19.014], [-11.849, 21.972, 20.136], [-9.958, 23.785, 17.843], [-11.783, 23.838, 18.972], [-9.951, 21.916, 18.943], [-8.658, 7.084, 15.642], [-10.809, 9.921, 15.652], [-13.009, 12.81, 15.564], [0.029, 0.031, 15.634], [-2.208, 2.882, 15.66], [-4.431, 5.71, 15.674], [-6.656, 8.611, 15.562], [-8.861, 11.504, 15.646], [-11.003, 14.329, 15.649], [-0.212, 4.449, 15.661], [-2.438, 7.277, 15.662], [-4.674, 10.126, 15.633], [-6.851, 13.032, 15.612], [-9.064, 15.9, 15.616], [1.775, 5.983, 15.581], [-0.444, 8.837, 15.678], [-2.666, 11.687, 15.587], [-4.752, 12.351, 14.434], [-6.978, 15.236, 14.42], [-12.895, 10.588, 14.419], [-11.155, 16.58, 14.436], [1.666, 8.174, 14.454], [-4.303, 3.516, 14.414], [-6.537, 6.409, 14.437], [-8.732, 9.285, 14.427], [-10.934, 12.135, 14.425], [-0.118, 2.246, 14.426], [-2.32, 5.078, 14.478], [-4.525, 7.913, 14.426], [-6.767, 10.836, 14.418], [-8.929, 13.699, 14.416], [1.903, 3.749, 14.435], [-0.343, 6.648, 14.414], [-2.549, 9.494, 14.458], [-4.638, 10.16, 13.175], [-6.847, 13.032, 13.175], [-9.056, 15.903, 13.175], [-11.044, 14.357, 13.175], [1.767, 5.964, 13.175], [-0.442, 8.835, 13.175], [-2.65, 11.706, 13.175], [-8.614, 7.068, 13.175], [-10.823, 9.939, 13.175], [3.755, 7.51, 13.175], [-2.209, 2.871, 13.175], [-4.418, 5.743, 13.175], [-6.626, 8.614, 13.175], [-8.835, 11.486, 13.175], [-13.032, 12.811, 13.175], [-0.221, 4.418, 13.175], [-2.43, 7.289, 13.175], [-4.528, 7.952, 11.911], [-6.737, 10.823, 11.911], [-8.945, 13.694, 11.911], [-10.933, 12.148, 11.911], [1.877, 3.755, 11.911], [-0.331, 6.626, 11.911], [-2.54, 9.498, 11.911], [-4.749, 12.369, 11.911], [-6.958, 15.24, 11.911], [-11.154, 16.566, 11.911], [1.657, 8.172, 11.911], [-4.307, 3.534, 11.911], [-6.516, 6.405, 11.911], [-8.725, 9.277, 11.911], [-12.921, 10.602, 11.911], [-0.11, 2.209, 11.911], [-2.319, 5.08, 11.911], [-4.418, 5.743, 10.667], [-6.626, 8.614, 10.667], [-8.835, 11.486, 10.667], [-10.823, 9.939, 10.667], [-13.032, 12.811, 10.667], [-0.221, 4.418, 10.667], [-2.43, 7.289, 10.667], [-4.638, 10.16, 10.667], [-6.847, 13.032, 10.667], [-11.044, 14.357, 10.667], [1.767, 5.964, 10.667], [-0.442, 8.835, 10.667], [-2.65, 11.706, 10.667], [-8.614, 7.068, 10.667], [-9.056, 15.903, 10.667], [0.0, 0.0, 10.667], [-2.209, 2.871, 10.667], [-4.307, 3.534, 9.426], [-6.516, 6.405, 9.426], [-8.725, 9.277, 9.426], [-6.958, 15.24, 9.426], [-12.921, 10.602, 9.426], [-0.11, 2.209, 9.426], [-2.319, 5.08, 9.426], [-4.528, 7.952, 9.426], [-6.737, 10.823, 9.426], [-10.933, 12.148, 9.426], [1.877, 3.755, 9.426], [-0.331, 6.626, 9.426], [-2.54, 9.498, 9.426], [-4.749, 12.369, 9.426], [-8.945, 13.694, 9.426], [-11.154, 16.566, 9.426], [1.657, 8.172, 9.426], [-0.442, 8.835, 8.122], [-2.65, 11.706, 8.122], [-8.614, 7.068, 8.122], [-6.847, 13.032, 8.122], [-9.056, 15.903, 8.122], [0.0, 0.0, 8.122], [-2.209, 2.871, 8.122], [-4.418, 5.743, 8.122], [-6.626, 8.614, 8.122], [-10.823, 9.939, 8.122], [-13.032, 12.811, 8.122], [-0.221, 4.418, 8.122], [-2.43, 7.289, 8.122], [-4.638, 10.16, 8.122], [-8.835, 11.486, 8.122], [-11.044, 14.357, 8.122], [1.767, 5.964, 8.122], [-0.331, 6.626, 7.0], [-2.54, 9.498, 7.0], [-4.749, 12.369, 7.0], [-6.737, 10.823, 7.0], [-8.945, 13.694, 7.0], [-11.154, 16.566, 7.0], [1.657, 8.172, 7.0], [-4.307, 3.534, 7.0], [-6.516, 6.405, 7.0], [-6.958, 15.24, 7.0], [-12.921, 10.602, 7.0], [-0.11, 2.209, 7.0], [-2.319, 5.08, 7.0], [-4.528, 7.952, 7.0], [-8.725, 9.277, 7.0], [-10.933, 12.148, 7.0], [1.877, 3.755, 7.0]]}, "structure_after_dft": {"cell_A": [[3.755, 7.51, 0.0], [-15.019, 11.265, 0.0], [0.0, 0.0, 27.283]], "symbols": ["Sn", "Sn", "O", "O", "Sn", "Sn", "O", "O", "Sn", "Sn", "O", "O", "Sn", "Sn", "O", "O", "Sn", "Sn", "O", "O", "Sn", "Sn", "O", "O", "Sn", "Sn", "O", "O", "Sn", "Sn", "O", "O", "Sn", "Sn", "O", "O", "Sn", "Sn", "O", "O", "Sn", "Sn", "O", "O", "Cu", "Cu", "Cu", "Cu", "Cu", "Cu", "Cu", "Cu", "Cu", "Cu", "Cu", "Cu", "Cu", "Cu", "Cu", "Cu", "Cu", "Cu", "Cu", "Cu", "Cu", "Cu", "Cu", "Cu", "Cu", "Cu", "Cu", "Cu", "Cu", "Cu", "Cu", "Cu", "Cu", "Cu", "Cu", "Cu", "Cu", "Cu", "Cu", "Cu", "Cu", "Cu", "Cu", "Cu", "Cu", "Cu", "Cu", "Cu", "Cu", "Cu", "Cu", "Cu", "Cu", "Cu", "Cu", "Cu", "Cu", "Cu", "Cu", "Cu", "Cu", "Cu", "Cu", "Cu", "Cu", "Cu", "Cu", "Cu", "Cu", "Cu", "Cu", "Cu", "Cu", "Cu", "Cu", "Cu", "Cu", "Cu", "Cu", "Cu", "Cu", "Cu", "Cu", "Cu", "Cu", "Cu", "Cu", "Cu", "Cu", "Cu", "Cu", "Cu", "Cu", "Cu", "Cu", "Cu", "Cu", "Cu", "Cu", "Cu", "Cu", "Cu", "Cu", "Cu", "Cu", "Cu", "Cu", "Cu", "Cu", "Cu", "Cu", "Cu", "Cu", "Cu", "Cu", "Cu", "Cu", "Cu", "Cu", "Cu", "Cu", "Cu", "Cu", "Cu", "Cu", "Cu", "Cu", "Cu", "Cu", "Cu", "Cu", "Cu", "Cu", "Cu", "Cu", "Cu"], "positions_A": [[-23.015, 25.743, 20.232], [-21.112, 27.656, 17.816], [-23.048, 27.582, 19.045], [-21.083, 25.814, 19.082], [-23.039, 29.449, 20.196], [-21.164, 31.348, 17.791], [-23.089, 31.289, 18.977], [-21.138, 29.502, 19.108], [-19.151, 22.028, 20.121], [-17.304, 23.934, 17.82], [-19.18, 23.944, 18.962], [-17.334, 21.998, 18.891], [-19.168, 25.827, 20.156], [-17.308, 27.726, 17.868], [-19.187, 27.711, 18.982], [-17.318, 25.811, 18.914], [-19.236, 29.557, 20.196], [-17.341, 31.476, 17.898], [-19.217, 31.418, 19.041], [-17.301, 29.585, 18.992], [-15.543, 18.223, 20.102], [-13.671, 20.098, 17.735], [-15.496, 20.115, 18.968], [-13.664, 18.223, 18.883], [-15.459, 22.007, 20.106], [-13.614, 23.864, 17.524], [-15.498, 23.884, 18.964], [-13.645, 21.988, 18.908], [-15.406, 25.744, 20.101], [-13.575, 27.64, 17.725], [-15.448, 27.666, 18.941], [-13.601, 25.757, 18.914], [-11.835, 14.394, 20.151], [-9.907, 16.253, 17.887], [-11.823, 16.274, 18.956], [-9.918, 14.412, 19.085], [-11.85, 18.189, 20.117], [-9.945, 20.006, 17.86], [-11.803, 20.069, 18.942], [-9.95, 18.144, 18.988], [-11.838, 21.995, 20.097], [-9.939, 23.8, 17.814], [-11.753, 23.857, 18.951], [-9.936, 21.923, 18.908], [-8.644, 7.078, 15.638], [-10.81, 9.929, 15.632], [-13.005, 12.831, 15.538], [0.027, 0.036, 15.618], [-2.203, 2.896, 15.65], [-4.431, 5.714, 15.651], [-6.652, 8.593, 15.533], [-8.844, 11.496, 15.634], [-11.014, 14.346, 15.648], [-0.213, 4.445, 15.645], [-2.438, 7.264, 15.652], [-4.663, 10.122, 15.619], [-6.849, 13.033, 15.575], [-9.055, 15.902, 15.582], [1.789, 5.998, 15.564], [-0.444, 8.834, 15.654], [-2.674, 11.671, 15.568], [-4.753, 12.35, 14.435], [-6.972, 15.234, 14.421], [-12.894, 10.596, 14.431], [-11.15, 16.582, 14.436], [1.666, 8.187, 14.448], [-4.304, 3.514, 14.426], [-6.537, 6.395, 14.435], [-8.729, 9.288, 14.426], [-10.929, 12.137, 14.428], [-0.114, 2.249, 14.432], [-2.32, 5.08, 14.441], [-4.525, 7.91, 14.431], [-6.762, 10.828, 14.43], [-8.932, 13.702, 14.42], [1.9, 3.763, 14.435], [-0.338, 6.648, 14.427], [-2.55, 9.483, 14.448], [-4.638, 10.16, 13.17], [-6.847, 13.032, 13.17], [-9.056, 15.903, 13.17], [-11.044, 14.357, 13.17], [1.767, 5.964, 13.17], [-0.442, 8.835, 13.17], [-2.65, 11.706, 13.17], [-8.614, 7.068, 13.17], [-10.823, 9.939, 13.17], [3.755, 7.51, 13.17], [-2.209, 2.871, 13.17], [-4.418, 5.743, 13.17], [-6.626, 8.614, 13.17], [-8.835, 11.486, 13.17], [-13.032, 12.811, 13.17], [-0.221, 4.418, 13.17], [-2.43, 7.289, 13.17], [-4.528, 7.952, 11.923], [-6.737, 10.823, 11.923], [-8.945, 13.694, 11.923], [-10.933, 12.148, 11.923], [1.877, 3.755, 11.923], [-0.331, 6.626, 11.923], [-2.54, 9.498, 11.923], [-4.749, 12.369, 11.923], [-6.958, 15.24, 11.923], [-11.154, 16.566, 11.923], [1.657, 8.172, 11.923], [-4.307, 3.534, 11.923], [-6.516, 6.405, 11.923], [-8.725, 9.277, 11.923], [-12.921, 10.602, 11.923], [-0.11, 2.209, 11.923], [-2.319, 5.08, 11.923], [-4.418, 5.743, 10.678], [-6.626, 8.614, 10.678], [-8.835, 11.486, 10.678], [-10.823, 9.939, 10.678], [-13.032, 12.811, 10.678], [-0.221, 4.418, 10.678], [-2.43, 7.289, 10.678], [-4.638, 10.16, 10.678], [-6.847, 13.032, 10.678], [-11.044, 14.357, 10.678], [1.767, 5.964, 10.678], [-0.442, 8.835, 10.678], [-2.65, 11.706, 10.678], [-8.614, 7.068, 10.678], [-9.056, 15.903, 10.678], [0.0, 0.0, 10.678], [-2.209, 2.871, 10.678], [-4.307, 3.534, 9.445], [-6.516, 6.405, 9.445], [-8.725, 9.277, 9.445], [-6.958, 15.24, 9.445], [-12.921, 10.602, 9.445], [-0.11, 2.209, 9.445], [-2.319, 5.08, 9.445], [-4.528, 7.952, 9.445], [-6.737, 10.823, 9.445], [-10.933, 12.148, 9.445], [1.877, 3.755, 9.445], [-0.331, 6.626, 9.445], [-2.54, 9.498, 9.445], [-4.749, 12.369, 9.445], [-8.945, 13.694, 9.445], [-11.154, 16.566, 9.445], [1.657, 8.172, 9.445], [-0.442, 8.835, 8.148], [-2.65, 11.706, 8.148], [-8.614, 7.068, 8.148], [-6.847, 13.032, 8.148], [-9.056, 15.903, 8.148], [0.0, 0.0, 8.148], [-2.209, 2.871, 8.148], [-4.418, 5.743, 8.148], [-6.626, 8.614, 8.148], [-10.823, 9.939, 8.148], [-13.032, 12.811, 8.148], [-0.221, 4.418, 8.148], [-2.43, 7.289, 8.148], [-4.638, 10.16, 8.148], [-8.835, 11.486, 8.148], [-11.044, 14.357, 8.148], [1.767, 5.964, 8.148], [-0.331, 6.626, 7.028], [-2.54, 9.498, 7.028], [-4.749, 12.369, 7.028], [-6.737, 10.823, 7.028], [-8.945, 13.694, 7.028], [-11.154, 16.566, 7.028], [1.657, 8.172, 7.028], [-4.307, 3.534, 7.028], [-6.516, 6.405, 7.028], [-6.958, 15.24, 7.028], [-12.921, 10.602, 7.028], [-0.11, 2.209, 7.028], [-2.319, 5.08, 7.028], [-4.528, 7.952, 7.028], [-8.725, 9.277, 7.028], [-10.933, 12.148, 7.028], [1.877, 3.755, 7.028]]}}], "notes_on_the_results": {"notes": ["the sheet is chemically bound, by over 1 J/m², so mixed states may lie in its gap, and the barriers only say where the free sheet's edges would lie"]}, "run_times": ["starting structure from the learned potential PET-MAD, 2 runs (163 to 180 atoms): 95 to 117 s each on 16 vCPUs (AMD EPYC).", "r²SCAN+rVV10 relaxation in our DFT code, 2 runs (163 to 180 atoms): 1,012 to 1,296 s each on 60 vCPUs (AMD EPYC).", "r²SCAN+rVV10 single point in our DFT code, 2 runs (163 to 180 atoms): 462 to 944 s each on 60 vCPUs (AMD EPYC).", "r²SCAN+rVV10 single points on the whole and its two parts in our DFT code, 2 runs (163 to 180 atoms): 676 to 2,488 s each on 60 vCPUs (AMD EPYC).", "single point in r²SCAN+rVV10, in our DFT code (119 atoms): 202 s on 16 vCPUs (AMD EPYC).", "single point in r²SCAN+rVV10, in our DFT code (136 atoms): 162 s on 32 vCPUs (AMD EPYC)."]}